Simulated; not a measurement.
{"formula": "Cu9V4O18Cl2", "space_group": "P-1", "property": "band gap and magnetic moments under pressure", "method": {"name": "r²SCAN, from cells of slightly less and more volume with the shape and atoms relaxed, at 0 K", "program": "dft", "known_error": "In our tests of r²SCAN on nine mostly stiff crystals without moments, the gap's dE/d ln V was on average 1.0 eV from the measured one and its dE/dP 7 meV per GPa, though a soft crystal's error per GPa can be many times that, and those tests say nothing of a magnet's slopes."}, "notes": ["The remaining notes are on the crystal's structure and ground state.", "r²SCAN can choose the wrong magnetic order, or give one to a crystal that really has none."], "caution": "Some of these results are doubtful; see the notes after them.", "structure": {"cell": {"a": 6.427, "b": 8.263, "c": 9.179, "alpha": 104.94, "beta": 96.19, "gamma": 107.24}, "sites": [["Cu", "1a", 0, 0, 0], ["Cu", "1b", 0, 0, 0.5], ["Cu", "1d", 0.5, 0, 0], ["Cu", "2i", 0.1467, 0.7255, 0.0306], ["Cu", "2i", 0.1657, 0.8308, 0.6872], ["Cu", "2i", 0.4107, 0.5389, 0.639], ["V", "2i", 0.1123, 0.5864, 0.3515], ["V", "2i", 0.3227, 0.2526, 0.8501], ["O", "2i", 0.0867, 0.7824, 0.4636], ["O", "2i", 0.1157, 0.5902, 0.172], ["O", "2i", 0.1265, 0.2341, 0.9653], ["O", "2i", 0.133, 0.5872, 0.6575], ["O", "2i", 0.1923, 0.8867, 0.9038], ["O", "2i", 0.2104, 0.0703, 0.6832], ["O", "2i", 0.3446, 0.5404, 0.4214], ["O", "2i", 0.3903, 0.4409, 0.8056], ["O", "2i", 0.4557, 0.7773, 0.0513], ["Cl", "2i", 0.3458, 0.1299, 0.2752]], "relaxed_in": "r²SCAN", "starting_structure": "a measured one from the Crystallography Open Database"}, "values": {"gap_slope_with_pressure_meV_per_GPa": -10.5, "gap_slope_with_log_volume_eV": 0.54, "least_direct_gap_slope_with_log_volume_eV": 1.09, "log_moment_slope_with_log_volume": 0.15, "hydrostatic_bulk_modulus_GPa": 51.6}, "ground_state": {"method": "r²SCAN", "program": "dft", "energy_above_hull_meV_per_atom": 0, "band_gap_eV": 0.53, "magnetic_order": "ferrimagnetic", "kind_of_order_is_decided_in_this_method": false}, "notes_on_the_results": {"notes": ["With 2% less and more volume (steps of 0.02 in ln V), and the shape and atoms relaxed, in the same magnetic order, the pressure changes by +1.13 and −0.93 GPa, which is a bulk modulus of 51.6 GPa. Each 1% of volume changes a by 0.12%, b by 0.22% and c by 0.35%, and the angles too.", "The r²SCAN gap changes by −12 meV when squeezed and by +9 meV when stretched, so dE/d ln V is 0.54 eV and dE/dP is −10.5 meV per GPa.", "The least direct gap changes by −25 meV when squeezed and by +18 meV when stretched, so its dE/d ln V is 1.09 eV and its dE/dP is −21.1 meV per GPa.", "The integral of the spin density's size, which is 0.25 μB per atom, changes by −0.29% when squeezed and by +0.31% when stretched, so d ln m/d ln V is 0.15. The net moment doesn't change.", "A slope of under 1 eV in the volume is within the method's error, so even its sign is unsure.", "The remaining notes are on the crystal's structure and ground state.", "The magnetic order is undecided, since the lowest states are too close to rank with confidence.", "Without a U, the gap in r²SCAN of a compound with moments on an open d shell can be several times too narrow."]}, "run_times": {"this_property": ["r²SCAN relaxation in a fixed cell, 9 runs (33 atoms, 96 k-points, spin-polarised): from 1.7 min (5 steps) to 5.5 min (4 steps) on 16 vCPUs, summing to 30 min.", "r²SCAN single point with band energies, 3 runs (33 atoms, 96 k-points, bands at 77 k-points, spin-polarised): 48 to 63 s each on 16 vCPUs (AMD EPYC), summing to 2.7 min.", "Together these used 8.7 vCPU-hours."]}}